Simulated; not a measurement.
{"series": "Responses to fields and strains: AlN with n Lu on cation sites, in a cell of 48 formula units, as a film at -1% strain", "what_changes": "the number n", "about": "These values are gathered from the members' own records, and the series may have further members that aren't given here. A pair of members is compared in the methods that have both. The methods disagree on it if two put it in opposite orders, each by more than any stated margin, and it's otherwise too close to tell if one is within that margin. Signs are counted likewise. A percentage is null where the mean size is within the margin. Agreement between methods doesn't show that they're right.", "quantities": [{"quantity": "the wurtzite phase's static permittivity along c", "methods_and_checks": ["DFT, for one domain at 0 K, from structures that the learned potential PET-MAD proposed. Each functional has its own relaxations. Against measurements, the static permittivity of stress-free cells in r²SCAN+rVV10 had errors of −35 to +15% (9 values) in AlN and its alloys."], "members": [{"member": "n = 0 (Al48N48)", "r²SCAN+rVV10": 8.97, "r²SCAN": 9.0, "PBEsol": 9.59, "LDA": 9.34}, {"member": "n = 4 (Al44Lu4N48)", "r²SCAN+rVV10": 9.66, "r²SCAN": 9.7, "PBEsol": 10.3, "LDA": 10.04}, {"member": "n = 8 (Al40Lu8N48)", "r²SCAN+rVV10": 10.34, "r²SCAN": 10.38, "PBEsol": 10.99, "LDA": 10.72}, {"member": "n = 16 (Al32Lu16N48)", "r²SCAN+rVV10": 11.57, "r²SCAN": 11.6, "PBEsol": 12.27, "LDA": 12.01}], "agreement": {"margin": 0.05, "all methods": {"on_each_member's_sign": {"agree": 4, "disagree": 0}, "on_each_pair's_order": {"agree": 6, "disagree": 0}}, "r²SCAN against r²SCAN+rVV10": {"on_each_member's_sign": {"agree": 4, "disagree": 0}, "on_each_pair's_order": {"agree": 6, "disagree": 0}, "mean_difference": 0.035, "mean_absolute_difference_as_percent_of_the_mean_size": 0.3, "mean_absolute_difference_in_changes_between_members_as_percent_of_their_mean_size": 0.5}, "PBEsol against r²SCAN+rVV10": {"on_each_member's_sign": {"agree": 4, "disagree": 0}, "on_each_pair's_order": {"agree": 6, "disagree": 0}, "mean_difference": 0.652, "mean_absolute_difference_as_percent_of_the_mean_size": 6.4, "mean_absolute_difference_in_changes_between_members_as_percent_of_their_mean_size": 2.9}, "LDA against r²SCAN+rVV10": {"on_each_member's_sign": {"agree": 4, "disagree": 0}, "on_each_pair's_order": {"agree": 6, "disagree": 0}, "mean_difference": 0.392, "mean_absolute_difference_as_percent_of_the_mean_size": 3.9, "mean_absolute_difference_in_changes_between_members_as_percent_of_their_mean_size": 2.5}}}, {"quantity": "the wurtzite phase's e33, in C/m²", "methods_and_checks": ["DFT, for one domain at 0 K, from structures that the learned potential PET-MAD proposed. Each functional has its own relaxations. Against measurements, the constants e of stress-free cells in r²SCAN+rVV10 had errors of −13 to +24% (14 values) in AlN and its alloys."], "members": [{"member": "n = 0 (Al48N48)", "r²SCAN+rVV10": 1.34, "r²SCAN": 1.29, "PBEsol": 1.4, "LDA": 1.46}, {"member": "n = 4 (Al44Lu4N48)", "r²SCAN+rVV10": 1.49, "r²SCAN": 1.44, "PBEsol": 1.55, "LDA": 1.61}, {"member": "n = 8 (Al40Lu8N48)", "r²SCAN+rVV10": 1.6, "r²SCAN": 1.55, "PBEsol": 1.66, "LDA": 1.74}, {"member": "n = 16 (Al32Lu16N48)", "r²SCAN+rVV10": 1.88, "r²SCAN": 1.81, "PBEsol": 1.94, "LDA": 2.03}], "agreement": {"margin": 0.015, "all methods": {"on_each_member's_sign": {"agree": 4, "disagree": 0}, "on_each_pair's_order": {"agree": 6, "disagree": 0}}, "r²SCAN against r²SCAN+rVV10": {"on_each_member's_sign": {"agree": 4, "disagree": 0}, "on_each_pair's_order": {"agree": 6, "disagree": 0}, "mean_difference": -0.055, "mean_absolute_difference_as_percent_of_the_mean_size": 3.5, "mean_absolute_difference_in_changes_between_members_as_percent_of_their_mean_size": 3.5}, "PBEsol against r²SCAN+rVV10": {"on_each_member's_sign": {"agree": 4, "disagree": 0}, "on_each_pair's_order": {"agree": 6, "disagree": 0}, "mean_difference": 0.06, "mean_absolute_difference_as_percent_of_the_mean_size": 3.8, "mean_absolute_difference_in_changes_between_members_as_percent_of_their_mean_size": 0.0}, "LDA against r²SCAN+rVV10": {"on_each_member's_sign": {"agree": 4, "disagree": 0}, "on_each_pair's_order": {"agree": 6, "disagree": 0}, "mean_difference": 0.132, "mean_absolute_difference_as_percent_of_the_mean_size": 8.4, "mean_absolute_difference_in_changes_between_members_as_percent_of_their_mean_size": 6.4}}}, {"quantity": "the wurtzite phase's d33 with its plane clamped, in pm/V", "methods_and_checks": ["DFT, for one domain at 0 K, from structures that the learned potential PET-MAD proposed. Each functional has its own relaxations. Against measurements, the constants d of stress-free cells in r²SCAN+rVV10 had errors of −22 to +28% (9 values) in AlN and its alloys."], "members": [{"member": "n = 0 (Al48N48)", "r²SCAN+rVV10": 3.23, "r²SCAN": 3.13, "PBEsol": 3.67, "LDA": 3.65}, {"member": "n = 4 (Al44Lu4N48)", "r²SCAN+rVV10": 4.2, "r²SCAN": 4.07, "PBEsol": 4.72, "LDA": 4.7}, {"member": "n = 8 (Al40Lu8N48)", "r²SCAN+rVV10": 5.12, "r²SCAN": 4.95, "PBEsol": 5.75, "LDA": 5.75}, {"member": "n = 16 (Al32Lu16N48)", "r²SCAN+rVV10": 7.56, "r²SCAN": 7.27, "PBEsol": 8.51, "LDA": 8.52}], "agreement": {"margin": 0.05, "all methods": {"on_each_member's_sign": {"agree": 4, "disagree": 0}, "on_each_pair's_order": {"agree": 6, "disagree": 0}}, "r²SCAN against r²SCAN+rVV10": {"on_each_member's_sign": {"agree": 4, "disagree": 0}, "on_each_pair's_order": {"agree": 6, "disagree": 0}, "mean_difference": -0.172, "mean_absolute_difference_as_percent_of_the_mean_size": 3.4, "mean_absolute_difference_in_changes_between_members_as_percent_of_their_mean_size": 4.4}, "PBEsol against r²SCAN+rVV10": {"on_each_member's_sign": {"agree": 4, "disagree": 0}, "on_each_pair's_order": {"agree": 6, "disagree": 0}, "mean_difference": 0.635, "mean_absolute_difference_as_percent_of_the_mean_size": 12.6, "mean_absolute_difference_in_changes_between_members_as_percent_of_their_mean_size": 11.8}, "LDA against r²SCAN+rVV10": {"on_each_member's_sign": {"agree": 4, "disagree": 0}, "on_each_pair's_order": {"agree": 6, "disagree": 0}, "mean_difference": 0.627, "mean_absolute_difference_as_percent_of_the_mean_size": 12.5, "mean_absolute_difference_in_changes_between_members_as_percent_of_their_mean_size": 12.6}}}, {"quantity": "the wurtzite phase's thickness coupling kt², in %", "methods_and_checks": ["DFT, for one domain at 0 K, from structures that the learned potential PET-MAD proposed. Each functional has its own relaxations. Against measurements, the coupling of stress-free cells in r²SCAN+rVV10 had errors of −4 to +94% (7 values) in AlN and its alloys."], "members": [{"member": "n = 0 (Al48N48)", "r²SCAN+rVV10": 5.2, "r²SCAN": 4.8, "PBEsol": 5.7, "LDA": 6.1}, {"member": "n = 4 (Al44Lu4N48)", "r²SCAN+rVV10": 6.8, "r²SCAN": 6.4, "PBEsol": 7.4, "LDA": 7.9}, {"member": "n = 8 (Al40Lu8N48)", "r²SCAN+rVV10": 8.2, "r²SCAN": 7.7, "PBEsol": 8.9, "LDA": 9.5}, {"member": "n = 16 (Al32Lu16N48)", "r²SCAN+rVV10": 12.2, "r²SCAN": 11.4, "PBEsol": 13.2, "LDA": 14.0}], "agreement": {"margin": 0.15, "all methods": {"on_each_member's_sign": {"agree": 4, "disagree": 0}, "on_each_pair's_order": {"agree": 6, "disagree": 0}}, "r²SCAN against r²SCAN+rVV10": {"on_each_member's_sign": {"agree": 4, "disagree": 0}, "on_each_pair's_order": {"agree": 6, "disagree": 0}, "mean_difference": -0.525, "mean_absolute_difference_as_percent_of_the_mean_size": 6.5, "mean_absolute_difference_in_changes_between_members_as_percent_of_their_mean_size": 5.8}, "PBEsol against r²SCAN+rVV10": {"on_each_member's_sign": {"agree": 4, "disagree": 0}, "on_each_pair's_order": {"agree": 6, "disagree": 0}, "mean_difference": 0.7, "mean_absolute_difference_as_percent_of_the_mean_size": 8.6, "mean_absolute_difference_in_changes_between_members_as_percent_of_their_mean_size": 7.1}, "LDA against r²SCAN+rVV10": {"on_each_member's_sign": {"agree": 4, "disagree": 0}, "on_each_pair's_order": {"agree": 6, "disagree": 0}, "mean_difference": 1.28, "mean_absolute_difference_as_percent_of_the_mean_size": 15.7, "mean_absolute_difference_in_changes_between_members_as_percent_of_their_mean_size": 12.9}}}, {"quantity": "the wurtzite phase's C33, in GPa", "methods_and_checks": ["DFT, for one domain at 0 K, from structures that the learned potential PET-MAD proposed. Each functional has its own relaxations. Against measurements, the stiffness of stress-free cells in r²SCAN+rVV10 had errors of −16 to +14% (19 values) in AlN and its alloys."], "members": [{"member": "n = 0 (Al48N48)", "r²SCAN+rVV10": 414.0, "r²SCAN": 413.0, "PBEsol": 383.0, "LDA": 401.0}, {"member": "n = 4 (Al44Lu4N48)", "r²SCAN+rVV10": 355.0, "r²SCAN": 355.0, "PBEsol": 328.0, "LDA": 343.0}, {"member": "n = 8 (Al40Lu8N48)", "r²SCAN+rVV10": 314.0, "r²SCAN": 313.0, "PBEsol": 289.0, "LDA": 302.0}, {"member": "n = 16 (Al32Lu16N48)", "r²SCAN+rVV10": 248.0, "r²SCAN": 249.0, "PBEsol": 228.0, "LDA": 238.0}], "agreement": {"margin": 1.5, "all methods": {"on_each_member's_sign": {"agree": 4, "disagree": 0}, "on_each_pair's_order": {"agree": 6, "disagree": 0}}, "r²SCAN against r²SCAN+rVV10": {"on_each_member's_sign": {"agree": 4, "disagree": 0}, "on_each_pair's_order": {"agree": 6, "disagree": 0}, "mean_difference": -0.25, "mean_absolute_difference_as_percent_of_the_mean_size": 0.2, "mean_absolute_difference_in_changes_between_members_as_percent_of_their_mean_size": 1.3}, "PBEsol against r²SCAN+rVV10": {"on_each_member's_sign": {"agree": 4, "disagree": 0}, "on_each_pair's_order": {"agree": 6, "disagree": 0}, "mean_difference": -25.8, "mean_absolute_difference_as_percent_of_the_mean_size": 7.7, "mean_absolute_difference_in_changes_between_members_as_percent_of_their_mean_size": 6.5}, "LDA against r²SCAN+rVV10": {"on_each_member's_sign": {"agree": 4, "disagree": 0}, "on_each_pair's_order": {"agree": 6, "disagree": 0}, "mean_difference": -11.8, "mean_absolute_difference_as_percent_of_the_mean_size": 3.5, "mean_absolute_difference_in_changes_between_members_as_percent_of_their_mean_size": 1.7}}}]}